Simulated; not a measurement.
{"formula": "Zn3P2S8", "space_group": "P-4n2", "property": "relaxed structure and ground state", "method": {"name": "LAK", "program": "VASP 6.6.1", "in_general": "The crystal is relaxed with density functional theory in VASP, a plane-wave PAW code, using LAK, a meta-GGA functional, with spin. DFT starts from a learned potential's guess (PET-MAD or PET-OMat) where that lies near the starting structure, and from the starting structure too where the guess goes far. A few collinear magnetic orders are tried wherever a moment survives, and the relaxation keeps the starting symmetry unless such an order lowers it. All this is at 0 K, for perfectly ordered crystals, without zero-point energy, spin–orbit coupling, a Hubbard U or long-range dispersion forces. VASP gives the energies, forces and stresses, and our own optimiser moves the atoms and the cell, with the stress corrected for the finite cutoff."}, "values": {"volume_Å3_per_atom": 22.14, "density_g_per_cm3": 2.97, "formation_energy_eV_per_atom": -0.639, "band_gap_eV": 3.06, "least_direct_gap_eV": 3.06, "magnetic_order": "none"}, "structure": {"cell": {"a": 7.894, "c": 9.237}, "sites": [["Zn", "2a", 0, 0, 0], ["Zn", "4h", 0, 0.5, 0.012], ["P", "4f", 0.242, 0.258, 0.25], ["S", "8i", 0.0259, 0.7496, 0.8607], ["S", "8i", 0.0343, 0.2382, 0.375]], "relaxed_in": "LAK", "starting_structure": "a measured one from the Crystallography Open Database", "before_relaxation": {"space_group": "P-4n2", "cell": {"a": 7.823, "c": 9.053}, "sites": [["Zn", "2a", 0, 0, 0], ["Zn", "4h", 0, 0.5, 0.0191], ["P", "4f", 0.2446, 0.2554, 0.25], ["S", "8i", 0.0216, 0.747, 0.8615], ["S", "8i", 0.0325, 0.234, 0.374]]}}, "measured": ["Measured at an unlisted temperature: a = 7.823 Å and c = 9.053 Å (Jörgens et al., Zeitschrift für anorganische und allgemeine Chemie 628, 1765, 2002; COD 1531661). The relaxed volume is 3.9% larger. In the measured cell, the relaxed fractional coordinates put every atom within 0.07 Å of its measured place."], "notes_on_the_results": {"notes": ["Relaxed Zn₃P₂S₈: space group P-4n2, 26 atoms in the primitive cell, 22.14 Å³ per atom, 2.97 g/cm³", "Neighbours: Zn1 has 4 S at 2.37 Å [ZnS₄ tetrahedron, angles 107 to 114°]. Zn2 has 4 S (2 at 2.33 and 2 at 2.42 Å) [ZnS₄ tetrahedron, angles 104 to 127°]. P has 4 S (2 at 2.01 and 2 at 2.10 Å). S1 has 1 P at 2.10 Å and 2 Zn at 2.37 and 2.42 Å. S2 has 1 P at 2.01 Å and 1 Zn at 2.33 Å (P–S–Zn 106°). The shortest Zn–Zn distance is 3.95 Å.", "Formation energy: −0.639 eV per atom, from hcp Zn (space group P6_3/mmc), black P (space group Cmce; measured enthalpies usually start from red P or else from white P, which lies higher) and orthorhombic S₈ (space group Fddd).", "Magnetism: no moments survive from a start with parallel spins.", "Band gap (LAK): 3.06 eV, direct, at Γ."]}, "run_times": {"this_calculation": ["The learned potential PET-MAD, first guess at the structure, which DFT may not use (26 atoms): 10 s on 4 vCPUs (AMD EPYC).", "VASP, LAK single point, 2 runs (26 atoms): 9.2 min (8 k-points, spin-polarised, light settings) and 9.4 min (36 k-points) on 4 vCPUs (AMD EPYC).", "The learned potential PET-OMat, finite-difference Hessian to precondition DFT's relaxation (26 atoms): 11 s on 4 vCPUs (AMD EPYC).", "VASP, LAK relaxation (26 atoms, 8 k-points, 5 steps): 5.8 min on 16 vCPUs (Intel Xeon).", "VASP, LAK single point with band energies (26 atoms, 3×3×3 k-mesh, bands at 32 k-points): 9.9 min on 16 vCPUs (AMD EPYC).", "Together these used 5.5 vCPU-hours."]}}